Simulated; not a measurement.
{"formula": "Cs3Tl(SeO3)2", "space_group": "P-3m1", "property": "refractive index and optical absorption", "method": {"name": "r²SCAN with spin–orbit coupling, by independent particles, with the shift that would give HSE06's gap without the coupling, and without excitons, local fields or phonons", "program": "dft", "known_error": "In our tests it missed 15 measured gaps of compounds of Tl, Pb or Bi by 0.4 eV on average, mostly too low, and eight refractive indices were 4% too high."}, "notes": ["Each transition is smeared by 0.1 eV, which limits how well an onset is placed.", "Local fields, which are strong in a molecule or a molecular ion, would lower the index most along its bonds, and can halve the birefringence.", "The remaining notes are on the crystal's structure and ground state.", "The gap in r²SCAN is typically 20 to 30% too narrow, by our tests.", "With spin–orbit coupling a gap in r²SCAN is usually too narrow, so it needn't be nearer the real one than the gap without."], "structure": {"cell": {"a": 6.481, "c": 7.887}, "sites": [["Cs", "1a", 0, 0, 0], ["Cs", "2d", "1/3", "2/3", 0.3473], ["Tl", "1b", 0, 0, 0.5], ["Se", "2d", "1/3", "2/3", 0.8097], ["O", "6i", 0.1958, 0.8042, 0.7195]], "relaxed_in": "r²SCAN", "starting_structure": "a guess, made by putting other elements into another crystal's structure, and relaxing or resizing it with learned potentials"}, "values": {"refractive_index_at_long_wavelengths": 1.8, "electronic_permittivity": 3.25, "refractive_index_at_589_nm": 1.85, "refractive_index_at_589_nm_by_polarisation": {"across c": 1.88, "along c": 1.78}, "birefringence_at_long_wavelengths": 0.092, "birefringence_at_589_nm": 0.104, "abbe_number": 23, "onset_of_direct_absorption_at_1_per_μm_eV": 3.62, "onset_above_band_gap_eV": 0.05, "onset_of_direct_absorption_at_10_per_μm_eV": 4.55, "direct_absorption_at_589_nm_per_μm": 0, "efficiency_of_an_ideal_solar_cell_0.5_μm_thick_by_direct_absorption_percent": 0.8}, "ground_state": {"method": "r²SCAN", "program": "dft", "energy_above_hull_meV_per_atom": 3, "magnetic_order": "none"}, "notes_on_the_results": {"notes": ["Every transition is moved up by 0.72 eV, which without the coupling would make the least direct gap 4.02 eV, as in HSE06. The coupling narrows r²SCAN's least direct gap by 0.45 eV, to 2.85 eV, which the shift makes 3.57 eV. It narrows r²SCAN's band gap by 0.45 eV, and the same change turns the 4.02 eV in HSE06 into 3.57 eV.", "Some polarisation reaches 1 per μm at 3.61 eV, and at 3.71 eV all of them do, a spread of 0.10 eV. By axis, it is first reached at 3.61 eV across c and 3.71 eV along c.", "Up to 11 eV, the mean ε₂, smoothed by 0.1 eV, has peaks of 2.5 at 6.2 eV, 2.2 at 7.6 eV, 2.0 at 8.3 eV and 3.0 at 9.7 eV.", "Without the coupling, by the same functional and shift, absorption would reach 1 per μm at 4.03 eV, which is 0.01 eV above its band gap of 4.02 eV; the spread between polarisations would be 0.21 eV; the index at 589 nm would be 1.84; the Abbe number would be 25.3; a film's efficiency would be 0.0%."]}, "run_times": {"this_property": ["r²SCAN single point (12 atoms, 36 k-points): 6 s on 4 vCPUs (Intel Xeon).", "HSE06 single point (12 atoms, 18 k-points): 9 s on 16 vCPUs (Intel Xeon).", "r²SCAN+SOC single point with band energies (12 atoms, 36 k-points, with a search for the band edges over many further k-points): 14 s on 16 vCPUs (Intel Xeon).", "r²SCAN+SOC single point with independent-particle optics (12 atoms, 72 k-points, 4,608-point k-mesh for the optics, 216 bands): 19 min on 16 vCPUs (Intel Xeon).", "r²SCAN single point with independent-particle optics (12 atoms, 72 k-points, 4,608-point k-mesh for the optics, 108 bands): 1.9 min on 16 vCPUs (Intel Xeon).", "r²SCAN single point with independent-particle optics (12 atoms, 72 k-points, 108 bands, k·p interpolation between the k-points): 33 s on 4 vCPUs (Intel Xeon).", "Together these used 5.6 vCPU-hours."]}}